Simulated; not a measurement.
{"formula": "Ta2Ni3S8", "space_group": "Pbam", "property": "Seebeck coefficient against doping and temperature", "of": {"carriers": "electrons"}, "method": {"name": "Boltzmann equation at a constant relaxation time, on r²SCAN's bands with spin–orbit coupling", "program": "The DFT code and BoltzTraP2 26.3.1", "known_error": "In our tests on 18 doped crystals with gaps under 1 eV in r²SCAN, it missed 76 measured coefficients by 24 μV/K in the median, and nine in ten by under 100. Our checks add no k-points between the lines that a note describes, so a value can occasionally be off by several times what they show, above all where many bands cross near an edge, as in a supercell."}, "notes": ["Each mass is that of one parabolic band with as many electrons and the same conductivity or Seebeck coefficient. Those are of the electrons alone, and count the undoped crystal's own among them.", "The values without an axis are for grains of all orientations side by side.", "While one sign of carrier conducts, the coefficient depends on how the relaxation time changes with energy, and not on its length. The second set of values has scattering in proportion to the density of states, which in doped crystals missed measurements by more, nearly always falling short, and sometimes had the wrong sign.", "The highest power factor is sought among the dopings of 10¹⁷ to 10²¹ per cm³ that give the coefficient the carriers' own sign, and leave the Fermi level within 0.5 eV of the gap.", "Doping only moves the Fermi level in the static crystal's bands, which is crude at 10²¹ per cm³. Phonon drag and polarons are left out, and whether the crystal can be so doped or so heated isn't calculated."], "caution": "Some of these results are doubtful; see the notes after them.", "values": {"net_doping_per_cm3": [1e+18, 1e+19, 1e+20, 1e+21], "seebeck_coefficient_microvolt_per_K": {"300 K": [-592, -395, -208, -60], "600 K": [-611, -480, -286, -105], "900 K": [-348, -414, -323, -134]}, "seebeck_coefficient_with_scattering_by_density_of_states_microvolt_per_K": {"300 K": [-523, -327, -150, -42], "600 K": [-591, -430, -239, -76], "900 K": [-404, -414, -283, -101]}, "seebeck_coefficient_by_axis_microvolt_per_K": {"a": {"300 K": [-646, -448, -256, -94], "600 K": [-587, -531, -335, -135], "900 K": [-270, -395, -357, -155]}, "b": {"300 K": [-584, -388, -205, -95], "600 K": [-531, -506, -316, -143], "900 K": [-218, -366, -358, -171]}, "c": {"300 K": [-587, -390, -203, -50], "600 K": [-622, -471, -275, -94], "900 K": [-384, -424, -312, -124]}}, "conductivity_over_relaxation_time_1e18_per_ohm_m_s": {"300 K": [0.035, 0.35, 3.4, 28], "600 K": [0.038, 0.31, 3.0, 26], "900 K": [0.29, 0.43, 2.7, 24]}, "conductivity_over_relaxation_time_by_axis_1e18_per_ohm_m_s": {"a": {"300 K": [0.008, 0.081, 0.88, 13], "600 K": [0.014, 0.11, 1.1, 14], "900 K": [0.14, 0.2, 1.2, 13]}, "b": {"300 K": [0.0071, 0.071, 0.66, 6.7], "600 K": [0.0089, 0.067, 0.67, 7.2], "900 K": [0.089, 0.12, 0.7, 7.2]}, "c": {"300 K": [0.09, 0.9, 8.7, 65], "600 K": [0.09, 0.75, 7.3, 58], "900 K": [0.64, 0.97, 6.2, 51]}}, "undoped_seebeck_coefficient_microvolt_per_K": {"600 K": -457, "900 K": -334}, "undoped_seebeck_coefficient_with_scattering_by_density_of_states_microvolt_per_K": {"600 K": -562, "900 K": -400}, "undoped_seebeck_coefficient_by_axis_microvolt_per_K": {"a": {"600 K": -225, "900 K": -248}, "b": {"600 K": null, "900 K": -194}, "c": {"600 K": -550, "900 K": -374}}, "undoped_conductivity_over_relaxation_time_1e18_per_ohm_m_s": {"600 K": 0.018, "900 K": 0.28}, "undoped_conductivity_over_relaxation_time_by_axis_1e18_per_ohm_m_s": {"a": {"600 K": 0.008, "900 K": 0.14}, "b": {"600 K": 0.0055, "900 K": 0.087}, "c": {"600 K": 0.04, "900 K": 0.61}}, "undoped_carriers_of_each_sign_per_cm3": {"600 K": 4.7e+17, "900 K": 8.5e+18}, "fermi_level_above_the_conduction_band_bottom_eV": {"300 K": [-0.11, -0.05, 0.02, 0.15], "600 K": [-0.27, -0.16, -0.04, 0.14], "900 K": [-0.3, -0.26, -0.11, 0.11]}, "conductivity_mass_in_electron_masses": {"300 K": [0.8, 0.8, 0.83, 0.99], "600 K": [0.92, 0.92, 0.93, 1.1], "900 K": [1.0, 1.0, 1.1, 1.2]}, "seebeck_mass_in_electron_masses": {"300 K": [2.1, 2.1, 2.2, 2.0], "600 K": [2.1, 2.1, 2.1, 1.9], "900 K": [1.9, 1.9, 1.9, 1.7]}, "highest_power_factor_over_relaxation_time_1e10_W_per_m_K2_s": {"300 K": 17, "600 K": 35, "900 K": 46}, "doping_at_that_power_factor_per_cm3": {"300 K": 2e+20, "600 K": 4e+20, "900 K": 6e+20}, "seebeck_coefficient_at_that_power_factor_microvolt_per_K": {"300 K": -145, "600 K": -165, "900 K": -177}, "gap_of_these_bands_eV": 0.7}, "structure": {"cell": {"a": 10.36, "b": 14.264, "c": 3.327}, "sites": [["Ni", "2a", 0, 0, 0], ["Ni", "4g", 0.1484, 0.2681, 0], ["Ta", "4h", 0.1888, 0.8742, 0.5], ["S", "4g", 0.015, 0.8455, 0], ["S", "4g", 0.2122, -0.0002, 0], ["S", "4h", 0.0788, 0.3604, 0.5], ["S", "4h", 0.2321, 0.7086, 0.5]], "relaxed_in": "r²SCAN", "starting_structure": "a measured one from the Crystallography Open Database"}, "ground_state": {"method": "r²SCAN", "program": "dft", "energy_above_hull_meV_per_atom": 0, "magnetic_order": "none"}, "notes_on_the_results": {"notes": ["The undoped crystal's own electrons and holes change the coefficient by 10 μV/K or more up to 10¹⁸ per cm³ at 600 K and up to 10¹⁹ at 900 K, and the second set's often at heavier doping and lower temperature too. Those values hang on the gap, and on giving electrons and holes the same relaxation time. r²SCAN usually makes a gap too narrow.", "The bands have a gap of 0.70 eV, against a gap of 0.71 eV without spin–orbit coupling.", "The sums count the calculated bands' states within 1.2 eV of the band edges, with BoltzTraP2's limit on the Fermi function's argument (fd._FD_XMAX) set to 60. For the second set, our script finds the mean squared velocity at each energy in bins of 0.005 meV, on up to eight randomly shifted k-meshes.", "BoltzTraP2 interpolated the bands from 648 k-points that symmetry leaves distinct, and misses further points near the edges by about 1 meV. The crystal's lattice planes lie up to 14.3 Å apart, so each k-point near a band edge was put on a line of 16 across the zone, at right angles to those planes. As a check, the sums were repeated with lines of half as many, and with a Fourier series that is smoother from one line to the next, each time with other random shifts. That changes the given tables of Seebeck coefficients and conductivities by 3% or less, with a coefficient's size taken as at least 86 μV/K and at most 500. Any that it changes by over 5%, or doesn't give, is null, as is an axis's coefficient wherever its conductivity is. So is any mass or power factor that rests on one, or itself changes by over 10%, or whose best doping isn't settled.", "The undoped values hang on the gap, and the coefficient above all on the assumption that electrons and holes have the same relaxation time. At 300 K so few carriers cross the gap that they aren't given.", "The remaining notes are on the crystal's structure and ground state.", "At its size, the gap in r²SCAN is typically 20 to 40% too narrow, by our tests, and can be under half the real one."]}, "run_times": {"this_property": ["r²SCAN+SOC single point with band energies, 3 runs (26 atoms, 40 k-points): from 35 s (bands at 24 k-points) to 1.9 min (bands at 123 k-points) on 16 vCPUs (AMD EPYC), summing to 4.2 min.", "r²SCAN+SOC single point with band energies, 3 runs (26 atoms, 40 k-points): from 2.8 min (bands at 153 k-points) to 7.4 min (bands at 154 k-points) on 16 vCPUs (Intel Xeon), summing to 16 min.", "BoltzTraP2, band interpolation and Boltzmann transport, 3 runs (26 atoms, 28 bands): from 14 s (348 irreducible k-points) to 24 s (648 irreducible k-points) on 4 vCPUs (AMD EPYC), summing to 58 s.", "Together these used 5.6 vCPU-hours."]}}